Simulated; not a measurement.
{"formula": "LaNiPdSnSb", "space_group": "P4/nmm", "property": "electric field gradients and quadrupole couplings", "method": {"name": "r²SCAN", "program": "our DFT code", "known_error": "In our tests on 74 crystals, 83 quadrupole couplings of various elements lay typically 10% from the measured ones, and within 25% four times in five, though small ones can be far off."}, "notes": ["The gradients are for atoms at rest. Vzz is the tensor's principal value of largest size. A coupling is the size of eQVzz/h, for the isotope's tabulated quadrupole moment Q (Stone, IAEA, INDC(NDS)-0833, 2021).", "Spin–orbit coupling is left out, which can move the gradients at and beside Sn and Sb. In our tests it moved some heavy elements' by next to nothing, and Bi's in Bi₂Se₃ by over half.", "The gradient at Ni is less sure than the known error says. In our repeats of gradients over 0.3 × 10²¹ V/m² that passed our other checks, our DFT code's and VASP's sizes differed by over a quarter at 17 of 48 sites of Ni and 12 of 44 of Ir, against 4% of all others."], "caution": "Some of these results are doubtful; see the notes after them.", "values": {"sites": {"La": {"Vzz_1e21_V_per_m2": 2.5, "asymmetry": 0.0, "isotope": "139La", "quadrupole_coupling_size_MHz": 12.4, "highest_NQR_line_MHz": 2.67}, "Ni": {"Vzz_1e21_V_per_m2": -1.05, "asymmetry": 0.0, "isotope": "61Ni", "quadrupole_coupling_size_MHz": 4.1, "highest_NQR_line_MHz": 2.05}, "Pd": {"Vzz_1e21_V_per_m2": null}, "Sn": {"Vzz_1e21_V_per_m2": -13.0, "asymmetry": 0.0}, "Sb": {"Vzz_1e21_V_per_m2": 2.46, "asymmetry": 0.0, "Vzz_axis": "along c (towards a neighbouring Ni)", "isotope": "121Sb", "quadrupole_coupling_size_MHz": 32.3, "highest_NQR_line_MHz": 9.7}}}, "structure": {"origin_choice": 2, "cell": {"a": 4.509, "c": 10.445}, "sites": [["La", "2c", 0.25, 0.25, 0.2478], ["Ni", "2c", 0.25, 0.25, 0.6202], ["Pd", "2a", 0.75, 0.25, 0], ["Sn", "2b", 0.75, 0.25, 0.5], ["Sb", "2c", 0.25, 0.25, 0.8579]], "relaxed_in": "r²SCAN", "starting_structure": "a calculated one from the Open Quantum Materials Database"}, "ground_state": {"method": "r²SCAN", "program": "our DFT code", "energy_above_hull_meV_per_atom": 9, "magnetic_order": "none"}, "notes_on_the_results": {"notes": ["In 10²¹ V/m², Vzz comes out as −0.17 (asymmetry 0.00) at Pd. That isn't given as a value, since it changes much with the k-points.", "By Löwdin's projections, Sb's p orbital along the axis of Vzz holds 1.18 electrons, and the two across it 1.22 each on average. These counts move charge from anions to cations, so they compare only between sites with like neighbours, and to about 0.03 electron. In our tests an imbalance of under 0.2 electron followed the gradient poorly.", "At La, Ni and Sn, a coarser mesh of k-points may change the gradient by up to a quarter, or by 0.04 × 10²¹ V/m² where it is small."]}, "run_times": {"this_property": ["Our DFT code, r²SCAN single point with electric field gradients (10 atoms, 1,960 k-points): 23 s on 16 vCPUs (AMD EPYC).", "Our DFT code, r²SCAN single point with electric field gradients (10 atoms, 864 k-points): 35 s on 4 vCPUs (AMD EPYC).", "Our DFT code, r²SCAN single point (10 atoms, 432 k-points): 40 s on 4 vCPUs (AMD EPYC).", "Together these used 11 vCPU-minutes."]}}